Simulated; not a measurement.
{"formula": "C15H15Br2NO4", "space_group": "P-1", "property": "relaxed structure and formation energy", "method": {"name": "r²SCAN+rVV10", "program": "dft", "known_error": "On molecular and organic crystals with hydrogen in our tests, none with a Hubbard U, it put 14 formation energies 0.1 eV per atom below their measured enthalpies, and made volumes 5% too small, on average. Its competing phases and elements may have used any of our builds. Put on one zero, their energies agreed within 0.13 meV per atom in nine of ten, but about one magnetic run in fifty ended in another state."}, "notes": ["The hull is built from a list of measured and predicted phases of these elements, in the same method. Most of those were relaxed by a learned potential and then loosely by DFT, which in a few left the potential's cell as it was.", "The formation energy leaves out zero-point energy, which matters with so much hydrogen.", "The cohesive energy is relative to free atoms, and not to free molecules.", "An organic compound can lie far above the hull and still keep, since its bonds change only over high barriers.", "The groups are judged by their atoms' distances, and leave out bonds to metals.", "A label such as C1 counts that element's sites, in the structure's order.", "The formation energy is relative to graphite, H₂ molecules, O₂ molecules, N₂ molecules and solid Br₂.", "Our list of phases has no other structure of this formula, so none was compared.", "In a crystal of molecules, the gap in r²SCAN+rVV10 was typically 35 to 45% narrower than by G₀W₀ in our tests."], "structure": {"cell": {"a": 6.872, "b": 10.629, "c": 11.43, "alpha": 99.59, "beta": 94.57, "gamma": 104.61}, "sites": [["C", "2i", 0.0646, 0.2941, 0.2395], ["C", "2i", 0.0753, 0.7682, 0.9716], ["C", "2i", 0.0927, 0.1701, -0.0081], ["C", "2i", 0.1194, 0.6834, 0.0592], ["C", "2i", 0.1405, 0.5348, 0.3229], ["C", "2i", 0.2057, 0.4046, 0.45], ["C", "2i", 0.217, 0.6173, 0.4305], ["C", "2i", 0.2196, 0.9496, 0.3868], ["C", "2i", 0.2254, 0.3, 0.5038], ["C", "2i", 0.2469, 0.7601, 0.4593], ["C", "2i", 0.2679, 0.868, 0.9553], ["C", "2i", 0.2599, 0.5367, 0.5132], ["C", "2i", 0.3008, 0.3302, 0.6245], ["C", "2i", 0.3371, 0.5654, 0.6337], ["C", "2i", 0.3558, 0.4612, 0.6882], ["H", "2i", -0.0192, 0.6089, 0.0662], ["H", "2i", 0.0417, 0.1054, 0.9043], ["H", "2i", 0.0901, 0.5567, 0.239], ["H", "2i", 0.1318, 0.1119, 0.0553], ["H", "2i", 0.1452, 0.9802, 0.4631], ["H", "2i", 0.152, 0.9715, 0.306], ["H", "2i", 0.1762, 0.7457, 0.1473], ["H", "2i", 0.1832, 0.1995, 0.4542], ["H", "2i", 0.2273, 0.2469, -0.0164], ["H", "2i", 0.2391, 0.9273, 0.8902], ["H", "2i", 0.2332, 0.6337, 0.0307], ["H", "2i", 0.3309, 0.934, 1.0411], ["H", "2i", 0.3802, 0.8167, 0.9265], ["H", "2i", 0.3813, 0.9996, 0.405], ["H", "2i", 0.3809, 0.6665, 0.6829], ["O", "2i", 0.0022, 0.6694, 0.8578], ["O", "2i", 0.0713, 0.185, 0.253], ["O", "2i", 0.1873, 0.8082, 0.3653], ["O", "2i", 0.3164, 0.8279, 0.5575], ["N", "2i", 0.1328, 0.4059, 0.3326], ["Br", "2i", 0.3263, 0.1878, 0.6984], ["Br", "2i", 0.4629, 0.5039, 0.8524]], "relaxed_in": "r²SCAN+rVV10", "before_relaxation": {"source": "a measured one from the Crystallography Open Database", "space_group": "P-1", "cell": {"a": 7.06, "b": 10.693, "c": 11.473, "alpha": 96.06, "beta": 94.19, "gamma": 106.04}, "sites": [["C", "2i", 0.0684, 0.299, 0.2518], ["C", "2i", 0.0783, 0.7667, 0.9525], ["C", "2i", 0.0891, 0.1807, 0.0094], ["C", "2i", 0.1346, 0.6852, 0.0421], ["C", "2i", 0.1418, 0.5377, 0.3243], ["C", "2i", 0.2075, 0.4062, 0.4555], ["C", "2i", 0.2178, 0.6175, 0.4277], ["C", "2i", 0.226, 0.9504, 0.3723], ["C", "2i", 0.2269, 0.3019, 0.5131], ["C", "2i", 0.2492, 0.7601, 0.4515], ["C", "2i", 0.2564, 0.8713, 0.9257], ["C", "2i", 0.2619, 0.5363, 0.5135], ["C", "2i", 0.3004, 0.3297, 0.6308], ["C", "2i", 0.3387, 0.5625, 0.6312], ["C", "2i", 0.3573, 0.4586, 0.689], ["H", "2i", 0.0164, 0.6166, 0.0553], ["H", "2i", 0.0484, 0.1281, 0.9317], ["H", "2i", 0.1007, 0.5656, 0.2532], ["H", "2i", 0.121, 0.1259, 0.0668], ["H", "2i", 0.1507, 0.9738, 0.4354], ["H", "2i", 0.1811, 0.9779, 0.2989], ["H", "2i", 0.1904, 0.7418, 0.1166], ["H", "2i", 0.191, 0.2149, 0.4732], ["H", "2i", 0.2063, 0.2543, 0.0049], ["H", "2i", 0.2145, 0.9218, 0.8675], ["H", "2i", 0.2332, 0.6446, 0.0125], ["H", "2i", 0.3175, 0.93, 0.9982], ["H", "2i", 0.3527, 0.8298, 0.8939], ["H", "2i", 0.3674, 0.9949, 0.3936], ["H", "2i", 0.3775, 0.6496, 0.6711], ["O", "2i", 0.0046, 0.666, 0.8455], ["O", "2i", 0.0821, 0.1933, 0.2691], ["O", "2i", 0.1943, 0.8096, 0.3559], ["O", "2i", 0.3158, 0.8245, 0.5462], ["N", "2i", 0.134, 0.4092, 0.3395], ["Br", "2i", 0.3239, 0.1865, 0.7094], ["Br", "2i", 0.464, 0.497, 0.8498]]}}, "values": {"formation_energy_eV_per_atom": -0.251, "energy_above_hull_meV_per_atom": 241, "cohesive_energy_eV_per_atom": 4.84, "band_gap_eV": 3.29, "gap_is_direct": true, "least_direct_gap_eV": 3.29, "density_g_per_cm3": 1.82, "volume_Å3_per_atom": 10.68, "magnetic_order": "none", "covalent_groups_of_non_metals_per_formula_unit": {"C15H15Br2NO4": 1}, "dimensions_of_bonding": 0, "is_polar": false, "nearest_neighbours_Å": {"C–H": 1.07, "C–O": 1.21, "C–C": 1.37, "C–N": 1.38, "C–Br": 1.89}, "neighbours": {"C1": "2 O at 1.21 and 1.32 Å and 1 N at 1.41 Å", "C2": "1 O at 1.49 Å and 3 C at 1.52 Å", "C3, C4 and C11": "3 H at 1.09 Å and 1 C at 1.52 Å", "C5": "1 H at 1.07 Å, 1 C at 1.37 Å and 1 N at 1.38 Å (C–C–N 110°)", "C6": "2 C at 1.39 and 1.41 Å and 1 N at 1.40 Å", "C7 and C12": "3 C at 1.37 to 1.46 Å", "C8": "3 H at 1.09 Å and 1 O at 1.44 Å", "C9 and C14": "1 H at 1.08 Å and 2 C at 1.39 Å (C–C–C 117 to 118°)", "C10": "2 O at 1.22 and 1.34 Å and 1 C at 1.46 Å", "C13 and C15": "2 C at 1.39 to 1.40 Å (121° apart) and 1 Br at 1.89 to 1.90 Å", "H1, H2, H3, H4, H5, H6, H7, H8, H9, H10, H11, H12, H13, H14 and H15": "1 C at 1.07 to 1.09 Å", "O1": "2 C at 1.32 and 1.49 Å (120° apart)", "O2 and O4": "1 C at 1.21 to 1.22 Å", "O3": "2 C at 1.34 and 1.44 Å (115° apart)", "N": "3 C (1 at 1.38, 1 at 1.40 and 1 at 1.41 Å)", "Br1 and Br2": "1 C at 1.89 to 1.90 Å"}, "lowest_mixture_of_other_formulas": [{"formula": "C", "share_of_atoms": 0.392}, {"formula": "(H3O)Br·3H2O", "space_group": "P2_1", "share_of_atoms": 0.378, "formation_energy_eV_per_atom": -0.999, "structure_is_from": "the Materials Project"}, {"formula": "NH4Br", "space_group": "P-43m", "share_of_atoms": 0.162, "formation_energy_eV_per_atom": -0.6, "structure_is_from": "the Materials Project"}, {"formula": "CH4", "space_group": "I-43m", "share_of_atoms": 0.068, "formation_energy_eV_per_atom": -0.258, "structure_is_from": "the Materials Project"}], "energy_above_that_mixture_meV_per_atom": 241}, "measured": ["Measured at 120 K: a = 7.060 Å, b = 10.693 Å, c = 11.473 Å, α = 96.06°, β = 94.19° and γ = 106.04° (Parsons et al., Organic & biomolecular chemistry, 2011; COD 7151943). The relaxed volume is 4.0% smaller. In the measured cell, the relaxed fractional coordinates put the farthest atom 0.49 Å from its measured place."], "notes_on_the_results": {"notes": ["DFT reaches this structure both by itself and after a learned potential has taken the relaxation's first steps. No distortion of lower symmetry was looked for, except any that an order of spins or orbitals brings, so the crystal may be unstable against one.", "The strongest bonds, judged by their lengths, form separate C₁₅H₁₅O₄NBr₂ groups, and the shortest contact between those is H–H at 2.26 Å. Between atoms other than H it is C–C at 3.22 Å.", "No moments survive from a start with parallel spins.", "The band gap is direct, at the zone-boundary point k = (−0.5, 0.5, 0.5). Here k is in the reciprocal axes of the conventional cell."]}, "run_times": {"relaxation_and_ground_state": ["The learned potential PET-MAD, first guess at the structure, which DFT may not use (74 atoms): 49 s on 4 vCPUs (AMD EPYC).", "r²SCAN+rVV10 single point, 2 runs (74 atoms, 12 k-points, spin-polarised): 13 to 16 s each on 16 vCPUs (AMD EPYC).", "r²SCAN+rVV10 relaxation, 4 runs (74 atoms): from 19 s (12 k-points, 2 steps) to 33 s (12 k-points, 14 steps) on 16 vCPUs, summing to 1.7 min.", "r²SCAN+rVV10 single point with band energies, 3 runs (74 atoms, 12 k-points): from 16 s (bands at 24 k-points) to 31 s (bands at 84 k-points) on 16 vCPUs, summing to 75 s.", "Together these used 59 vCPU-minutes."]}}